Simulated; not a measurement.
{"formula": "La2Ni6ZnGe", "space_group": "C2/m", "property": "electric field gradients and quadrupole couplings", "method": {"name": "r²SCAN", "program": "our DFT code", "known_error": "In our tests on 74 crystals, 83 quadrupole couplings of various elements lay typically 10% from the measured ones, and within 25% four times in five, though small ones can be far off."}, "notes": ["The gradients are for atoms at rest. Vzz is the tensor's principal value of largest size. A coupling is the size of eQVzz/h, for the isotope's tabulated quadrupole moment Q (Stone, IAEA, INDC(NDS)-0833, 2021). A site's number counts its element's sites in the structure's order."], "caution": "Some of these results are doubtful; see the notes after them.", "structure": {"cell": {"a": 11.525, "b": 4.948, "c": 8.064, "beta": 133.44}, "sites": [["La", "4i", 0.2545, 0, 0.8036], ["Ni", "4i", 0.2482, 0, 0.4139], ["Ni", "8j", 0.0216, 0.2447, 0.2786], ["Zn", "2a", 0, 0, 0], ["Ge", "2d", 0, 0.5, 0.5]], "relaxed_in": "r²SCAN", "starting_structure": "a calculated one from the Alexandria database"}, "values": {"sites": {"La": {"Vzz_1e21_V_per_m2": -2.84, "asymmetry": 0.25, "Vzz_axis": "at 45° to its shortest bond (to Ni)", "isotope": "139La", "quadrupole_coupling_size_MHz": 14.1, "highest_NQR_line_MHz": 3.01}, "Ni1": {"Vzz_1e21_V_per_m2": 2.24, "asymmetry": 0.48, "isotope": "61Ni", "quadrupole_coupling_size_MHz": 8.78, "highest_NQR_line_MHz": 4.55}, "Ni2": {"Vzz_1e21_V_per_m2": -3.52, "asymmetry": 0.17, "isotope": "61Ni", "quadrupole_coupling_size_MHz": 13.8, "highest_NQR_line_MHz": 6.93}, "Zn": {"Vzz_1e21_V_per_m2": -9.56, "asymmetry": 0.04, "isotope": "67Zn", "quadrupole_coupling_size_MHz": 28.2, "highest_NQR_line_MHz": 8.46}, "Ge": {"Vzz_1e21_V_per_m2": -7.59, "asymmetry": 0.93, "isotope": "73Ge", "quadrupole_coupling_size_MHz": 36.0, "highest_NQR_line_MHz": 5.55}}}, "ground_state": {"method": "r²SCAN", "program": "our DFT code", "energy_above_hull_meV_per_atom": 74, "magnetic_order": "none"}, "notes_on_the_results": {"notes": ["The gradient at Ni1 and Ni2 is less sure than the known error says. In our repeats of gradients over 0.3 × 10²¹ V/m² that passed our other checks, our DFT code's and VASP's sizes differed by over a quarter at 17 of 48 sites of Ni and 12 of 44 of Ir, against 4% of all others.", "At Ni1, Ni2, Zn and Ge, a coarser mesh of k-points may change the gradient by up to a quarter, or by 0.04 × 10²¹ V/m² where it is small.", "Where the asymmetry is near 1, Vzz's sign and axis say little."]}, "run_times": {"this_property": ["Our DFT code, r²SCAN single point with electric field gradients, 2 runs (10 atoms): 21 s (1,215 k-points) and 38 s (2,400 k-points) on 16 vCPUs (AMD EPYC)."]}}